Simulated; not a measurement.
{"formula": "La3IrAu2", "space_group": "C2/m", "property": "plasma frequency and Fermi velocity", "method": {"name": "r²SCAN", "program": "The DFT code and BoltzTraP2 26.3.1", "known_error": "In our tests on 28 metals, its plasma frequencies missed the measured ones by 13% in the median and were mostly too high, most of all in the magnets Fe and FeSn, at 1.7 and 2.6 times the measured."}, "notes": ["BoltzTraP2 interpolated the bands from 3913 irreducible k-points. The sums over the Fermi surface are at 300 K, without spin–orbit coupling. The plasma frequency is Drude's, unscreened. All electrons are taken to have one mean free path λ, which isn't calculated. Correlations that make electrons heavier are left out."], "structure": {"cell": {"a": 7.486, "b": 12.859, "c": 7.542, "beta": 108.9}, "sites": [["La", "4i", 0.2831, 0, 0.7806], ["La", "8j", 0.2439, 0.3221, 0.7666], ["Ir", "4g", 0, 0.3309, 0], ["Au", "2a", 0, 0, 0], ["Au", "2d", 0, 0.5, 0.5], ["Au", "4h", 0, 0.1524, 0.5]], "relaxed_in": "r²SCAN", "starting_structure": "a calculated one from the Alexandria database"}, "values": {"plasma_frequency_eV": 3.35, "rms_fermi_velocity_1e5_m_per_s": 4.83, "resistivity_times_mean_free_path_1e-16_ohm_m2": 22.3, "lowest_plasma_frequency_eV": 3.28, "highest_plasma_frequency_eV": 3.43, "resistivity_times_mean_free_path_along_best_axis_1e-16_ohm_m2": 20.6, "resistivity_times_mean_free_path_along_worst_axis_1e-16_ohm_m2": 23.6}, "ground_state": {"method": "r²SCAN", "program": "dft", "energy_above_hull_meV_per_atom": 33, "magnetic_order": "none"}, "notes_on_the_results": {"notes": ["The plasma frequency is 3.43 eV at 6° from the normal to the ab plane, 3.34 along b and 3.28 at 6° from a, with a root mean square of 3.35. On their own k-mesh, these sums have 0.53 states per eV and atom at the Fermi level.", "The resistivity times λ is 20.6 × 10⁻¹⁶ Ω m² at 7° from the normal to the ab plane, 22.9 along b and 23.6 at 7° from a, with a harmonic mean of 22.3."]}, "run_times": {"this_property": ["r²SCAN single point with band energies, 14 runs (12 atoms, 135 k-points): from 19 s (bands at 75 k-points) to 93 s (bands at 782 k-points) on 16 vCPUs (AMD EPYC), summing to 10 min.", "BoltzTraP2, band interpolation and Boltzmann transport, 4 runs (12 atoms, 7 bands): from 2 s (75 irreducible k-points) to 9 s (1,241 irreducible k-points) on 4 vCPUs (AMD EPYC), summing to 17 s.", "BoltzTraP2, band interpolation and Boltzmann transport (12 atoms, 7 bands, 3,913 irreducible k-points): 37 s on 32 vCPUs (AMD EPYC).", "Together these used 3.1 vCPU-hours."]}}